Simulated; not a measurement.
{"formula": "Ag2SiTe3", "space_group": "Cmc2_1", "property": "dielectric response", "method": {"name": "r²SCAN perturbation theory for the field, and r²SCAN+rVV10 finite displacements for the vibrations, at 0 K", "program": "dft"}, "notes": ["In our tests on crystals that have gaps under 1.5 eV and no Pb or Bi, the electronic permittivity was up to 40% off.", "The indices and the reflectance, at normal incidence, hold well below the gap and above the vibrations, and the polarisability is by Clausius and Mossotti's relation. A single permittivity is a mean over directions, and the single index and the reflectance follow from the mean electronic permittivity. The principal indices are listed lowest first, and the birefringence is their spread.", "Tensors have x along a and y in the plane of a and b, and a Born tensor is that of the atom at its site's listed position, with a row for each direction of the field. An element's sites are numbered in the structure's order.", "The listed frequencies are harmonic, at Γ and transverse, with each degenerate set given once. Stability away from Γ wasn't calculated.", "The static permittivity is for a cell that keeps its shape, so it leaves out any part from a piezoelectric strain.", "The values leave out spin–orbit coupling.", "The remaining notes are on the crystal's structure and ground state.", "r²SCAN+rVV10 puts Cu's and Ag's filled d levels too high, so such a compound's gap is typically 0.6 to 1.1 eV too narrow, and can close."], "caution": "Some of these results are doubtful; see the notes after them.", "values": {"static_permittivity": 11.9, "electronic_permittivity": 10.2, "ionic_permittivity": 1.78, "refractive_index": 3.19, "principal_refractive_indices": [3.09, 3.122, 3.35], "birefringence": 0.26, "reflectance_below_the_gap": 0.273, "electronic_polarisability_Å3_per_formula_unit": 32.3, "static_permittivity_tensor": [[11.3, 0, 0], [0, 11.2, 0], [0, 0, 13.4]], "electronic_permittivity_tensor": [[9.75, 0, 0], [0, 9.55, 0], [0, 0, 11.2]], "born_charges_e": [{"site": "Ag", "mean": 1.06, "tensor": [[1.06, 0.03, -0.08], [0.19, 1.05, 0.02], [-0.17, 0.13, 1.08]]}, {"site": "Si", "mean": 2.6, "tensor": [[2.62, 0, 0], [0, 2.41, 0.7], [0, -0.33, 2.77]]}, {"site": "Te1", "mean": -1.57, "tensor": [[-0.7, 0, 0], [0, -1.8, -0.95], [0, -1.02, -2.21]]}, {"site": "Te2", "mean": -1.58, "tensor": [[-2.01, 0.39, 0.3], [0.51, -1.36, -0.25], [0.2, -0.06, -1.37]]}], "infrared_active_frequencies_cm-1": [26, 33, 46, 47, 51, 60, 80, 93, 101, 111, 112, 124, 133, 135, 137, 142, 144, 144, 146, 154, 272, 292, 333, 336, 366], "permittivity_that_each_adds": [0.07, 0.0, 0.04, 0.0, 0.05, 0.05, 0.04, 0.15, 0.09, 0.07, 0.0, 0.0, 0.04, 0.13, 0.05, 0.07, 0.0, 0.0, 0.06, 0.0, 0.39, 0.07, 0.01, 0.17, 0.21], "other_optical_frequencies_cm-1": [22, 31, 60, 99, 111, 133, 142, 371], "highest_polar_longitudinal_frequency_cm-1": 378}, "structure": {"cell": {"a": 13.09, "b": 7.636, "c": 7.179}, "sites": [["Ag", "8b", 0.159, 0.1581, 0], ["Si", "4a", 0, 0.3399, 0.472], ["Te", "4a", 0, 0.3473, 0.8393], ["Te", "8b", 0.1593, 0.186, 0.3817]], "relaxed_in": "r²SCAN+rVV10", "starting_structure": "a calculated one from the Alexandria database"}, "ground_state": {"method": "r²SCAN+rVV10", "program": "dft", "energy_above_hull_meV_per_atom": 22, "magnetic_order": "none"}, "notes_on_the_results": {"notes": ["The least direct gap is only 0.94 eV in r²SCAN, whose gaps are usually too narrow, so the electronic permittivity and the figures that follow from it may be too large. In our tests r²SCAN's ε∞ was 7% above measurement in GaAs, but 29% in Cu₂O, whose band edge has d states.", "Of the 1.78 that the ions add to the mean permittivity, 0.39 comes from the vibration at 272 cm⁻¹ (kinetic energy 84% Si and 16% Te), 0.21 from that at 366 cm⁻¹ (87% Si and 13% Te) and 0.17 from that at 336 cm⁻¹ (89% Si and 10% Te). The lowest vibration that adds 0.1 or more is at 93 cm⁻¹ (50% Ag and 48% Te), and adds 0.15. The polar vibrations' mean frequency, weighted by what each adds and taken over inverse squares, is 120 cm⁻¹. That leaves out those under 46 cm⁻¹, which together add only 0.07.", "The lowest optical vibration's kinetic energy is 54% Ag and 45% Te, and the highest one's 88% Si and 12% Te.", "The remaining notes are on the crystal's structure and ground state.", "Another structure of this formula, one built by analogy with a form of Ag₂SiS₃, in space group P2_1/c, lies 7 meV per atom below the crystal."], "on_the_method": {"known_error": "In our tests against measurements, in r²SCAN, electronic permittivities over 5, in transition metals' compounds, were typically 16% too high (12 crystals), and static ones under 20 in those compounds were 13% off (10, mostly measured at room temperature)."}}, "run_times": {"this_property": ["r²SCAN+rVV10 finite-difference Γ-point phonons with their ground state (12 atoms, 72 k-points): 3.5 min on 16 vCPUs (AMD EPYC).", "r²SCAN DFPT permittivity and Born charges with their ground state (12 atoms, 72 k-points, further k-points of its own for the field's response): 2.0 min on 16 vCPUs (AMD EPYC).", "Together these used 88 vCPU-minutes."]}}